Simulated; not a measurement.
{"formula": "Rb2PdI4", "space_group": "P4/mmm", "property": "band gap", "method": {"name": "HSE06, without phonons or spin–orbit coupling, but for the values that name the coupling", "program": "dft", "known_error": "In our tests on nine compounds of Pd, Pt or Ir without moments, none an oxide, fluoride or chloride, HSE06 missed the measured gap by 0.3 eV on average, either way."}, "notes": ["The change that spin–orbit coupling makes to the gap is from HSE06 made self-consistent with it."], "values": {"band_gap_eV": 1.73, "gap_type": "indirect", "valence_top_at": "Z", "conduction_bottom_at": "M", "least_direct_gap_eV": 2.09, "least_direct_gap_at": "M", "band_gap_with_spin_orbit_eV": 1.67, "least_direct_gap_with_spin_orbit_eV": 1.96}, "structure": {"cell": {"a": 8.069, "c": 4.726}, "sites": [["Rb", "2e", 0, 0.5, 0.5], ["Pd", "1a", 0, 0, 0], ["I", "4j", 0.2315, 0.2315, 0]], "relaxed_in": "r²SCAN+rVV10", "starting_structure": "a calculated one, made by putting other elements into a structure from the Materials Project or the Crystallography Open Database and relaxing it with the learned potential PET-OMat"}, "ground_state": {"method": "r²SCAN+rVV10", "program": "dft", "energy_above_hull_meV_per_atom": 20, "band_gap_eV": 1.05, "band_gap_with_spin_orbit_eV": 0.99, "magnetic_order": "none"}, "run_times": {"this_property": ["HSE06 single point with band energies, 2 runs (7 atoms): 7 s (12 k-points, bands at 1 k-point) and 15 s (54 k-points, bands at 3 k-points) on 16 vCPUs.", "HSE06+SOC single point with band energies (7 atoms, 12 k-points, bands at 1 k-point): 47 s on 16 vCPUs (Intel Xeon).", "Together these used 18 vCPU-minutes."]}}